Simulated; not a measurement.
{"formula": "YMg3Sn6", "space_group": "P2_1/m", "property": "relaxed structure and formation energy", "method": {"name": "r²SCAN", "program": "dft", "known_error": "On alloys and other crystals with few anions or none in our tests, it missed measured formation enthalpies by 0.05 eV per atom and volumes by 1.5% on average. Its competing phases and elements may have used any of our builds. Put on one zero, their energies agreed within 0.13 meV per atom in nine of ten, but about one magnetic run in fifty ended in another state."}, "notes": ["DFT took every step of the relaxation. No distortion of lower symmetry was looked for, except any that an order of spins or orbitals brings, so the crystal may be unstable against one.", "The values with spin–orbit coupling rest on a further run, with no atom moved. All the others leave it out.", "The hull is built from a list of measured and predicted phases of these elements, in the same method. Most of those were relaxed by a learned potential and then loosely by DFT, which in a few left the potential's cell as it was.", "In our tests the cohesive energies of 22 transition metals missed by 0.4 eV per atom on average, and a compound carries its elements' errors in proportion.", "The states at the Fermi level are averaged over about 0.1 eV.", "A label such as Mg1 counts that element's sites, in the structure's order.", "The formation energy is relative to hcp Y (ferromagnetic in r²SCAN, unlike the real metal; the moments lower that metal by about 40 meV per Y atom), hcp Mg and grey Sn.", "Our list of phases has no other structure of this formula, so none was compared.", "r²SCAN puts grey tin, the reference for Sn, about 0.1 eV per atom too far below white tin, the metal (against the real difference in Mehl et al., arXiv:2010.07168). So a metal's formation energy can be about 0.1 eV too high for each Sn atom, as our fit to measured intermetallics also finds, with a wide scatter. That changes its energy above the hull only where elemental Sn is a competing phase."], "caution": "Some of these results are doubtful; see the notes after them.", "structure": {"cell": {"a": 10.223, "b": 4.474, "c": 11.248, "beta": 81.36}, "sites": [["Y", "2e", 0.0573, 0.25, 0.3413], ["Mg", "2e", 0.2196, 0.25, 1.0115], ["Mg", "2e", 0.4479, 0.25, 0.5947], ["Mg", "2e", 0.6396, 0.25, 0.1932], ["Sn", "2e", 0.1719, 0.25, 0.715], ["Sn", "2e", 0.3696, 0.25, 0.3404], ["Sn", "2e", 0.5119, 0.25, 0.9106], ["Sn", "2e", 0.7697, 0.25, 0.5085], ["Sn", "2e", 0.7913, 0.25, 0.8191], ["Sn", "2e", 0.9228, 0.25, 0.0958]], "relaxed_in": "r²SCAN", "before_relaxation": {"source": "a calculated one from the Alexandria database", "space_group": "P2_1/m", "cell": {"a": 10.113, "b": 4.492, "c": 11.083, "beta": 92.52}, "sites": [["Y", "2e", 0.0537, 0.25, 0.3753], ["Mg", "2e", 0.2541, 0.25, 0.9998], ["Mg", "2e", 0.4529, 0.25, 0.5973], ["Mg", "2e", 0.6467, 0.25, 0.1989], ["Sn", "2e", 0.1736, 0.25, 0.6892], ["Sn", "2e", 0.3631, 0.25, 0.3019], ["Sn", "2e", 0.5498, 0.25, 0.903], ["Sn", "2e", 0.7452, 0.25, 0.5007], ["Sn", "2e", 0.8463, 0.25, 0.8112], ["Sn", "2e", 0.9331, 0.25, 0.0962]]}}, "values": {"formation_energy_eV_per_atom": -0.166, "energy_above_hull_meV_per_atom": 143, "cohesive_energy_eV_per_atom": 3.05, "band_gap_eV": 0.0, "states_at_fermi_level_per_eV_per_atom": 0.36, "unenhanced_sommerfeld_coefficient_mJ_per_K2_per_mol_of_atoms": 0.85, "density_g_per_cm3": 5.71, "volume_Å3_per_atom": 25.43, "magnetic_order": "none", "formation_energy_with_spin_orbit_eV_per_atom": -0.166, "band_gap_with_spin_orbit_eV": 0.0, "states_at_fermi_level_with_spin_orbit_per_eV_per_atom": 0.36, "dimensions_of_bonding": 3, "is_polar": false, "nearest_neighbours_Å": {"Sn–Sn": 2.89, "Mg–Sn": 2.93, "Y–Sn": 3.13}, "neighbours": {"Y": "9 Sn at 3.13 to 3.45 Å", "Mg1": "7 Sn (6 at 2.93 to 3.04 and 1 at 3.44 Å) and 2 Mg at 3.37 Å [2 more Sn at 3.75 Å]", "Mg2": "7 Sn at 2.94 to 3.48 Å and 4 Mg (2 at 3.16 and 2 at 3.29 Å) [1 more Sn at 3.71 Å]", "Mg3": "7 Sn (6 at 2.94 to 3.22 and 1 at 3.61 Å) and 4 Mg (2 at 3.29 and 2 at 3.37 Å) [1 more Sn at 3.97 Å]", "Sn1": "4 Mg (1 at 2.94, 2 at 3.22 and 1 at 3.44 Å), 4 Sn (2 at 3.14 and 2 at 3.35 Å) and 2 Y at 3.37 Å", "Sn2": "4 Mg (1 at 3.00, 2 at 3.07 and 1 at 3.08 Å), 6 Sn (2 at 3.03, 2 at 3.44 and 2 at 3.66 Å) and 1 Y at 3.19 Å", "Sn3": "5 Sn (1 at 2.89, 2 at 2.99 and 2 at 3.66 Å) and 7 Mg (3 at 3.03 to 3.05 and 4 at 3.61 to 3.75 Å)", "Sn4": "5 Sn (2 at 3.03, 2 at 3.35 and 1 at 3.53 Å), 3 Y (1 at 3.24 and 2 at 3.45 Å) and 3 Mg (1 at 3.29 and 2 at 3.48 Å) [1 more Mg at 3.97 Å]", "Sn5": "5 Sn (1 at 2.89 and 4 at 3.44 to 3.57 Å), 2 Mg at 2.93 Å and 2 Y at 3.13 Å", "Sn6": "4 Mg (1 at 2.94, 2 at 3.02 and 1 at 3.04 Å), 5 Sn (2 at 3.14, 2 at 3.33 and 1 at 3.57 Å) and 1 Y at 3.26 Å"}, "shortest_distances_of_other_pairs_Å": {"Y–Mg": 3.83}, "lowest_mixture_of_other_formulas": [{"formula": "Mg2Sn", "space_group": "Fm-3m", "share_of_atoms": 0.45, "formation_energy_eV_per_atom": -0.26, "structure_is_from": "the Materials Project"}, {"formula": "Y2Sn5", "space_group": "Pmmn", "share_of_atoms": 0.35, "formation_energy_eV_per_atom": -0.549, "structure_is_by_analogy": true}, {"formula": "Sn", "share_of_atoms": 0.2}], "energy_above_that_mixture_meV_per_atom": 143, "lower_form_from_a_second_start": {"space_group": "P2_1/m", "cell": {"a": 10.091, "b": 4.345, "c": 11.868, "beta": 96.35}, "sites": [["Y", "2e", 0.0511, 0.25, 0.3431], ["Mg", "2e", 0.3075, 0.25, 0.9963], ["Mg", "2e", 0.4643, 0.25, 0.6002], ["Mg", "2e", 0.6685, 0.25, 0.2436], ["Sn", "2e", 0.1728, 0.25, 0.6165], ["Sn", "2e", 0.3448, 0.25, 0.2567], ["Sn", "2e", 0.5299, 0.25, 0.8617], ["Sn", "2e", 0.7364, 0.25, 0.5308], ["Sn", "2e", 0.9299, 0.25, 0.8557], ["Sn", "2e", 0.8722, 0.25, 0.0915]]}}, "notes_on_the_results": {"notes": ["The crystal's relaxation moved far from the starting structure.", "Started from a learned potential's guess instead, DFT relaxes the crystal into another form, with space group P2_1/m and 25.86 Å³ per atom, which is 31 meV per atom lower, and which the energy above the hull doesn't count.", "Neighbours in that form: Y has 9 Sn at 3.21 to 3.34 Å. Mg1 has 6 Sn at 2.89 to 3.11 Å and 2 Mg at 3.61 Å. Mg2 and Mg3 have 7 Sn at 2.88 to 3.40 Å and 4 Mg at 3.24 to 3.61 Å. Sn1 has 3 Mg (1 at 2.97 and 2 at 3.07 Å), 2 Sn at 2.99 Å and 3 Y (2 at 3.21 and 1 at 3.34 Å). Sn2 has 6 Sn (2 at 2.95, 2 at 3.49 and 2 at 3.66 Å), 4 Mg (1 at 3.07, 2 at 3.25 and 1 at 3.29 Å) and 1 Y at 3.24 Å. Sn3 has 6 Mg at 2.89 to 3.12 Å and 2 Sn at 2.95 Å. Sn4 has 4 Mg (1 at 2.95, 2 at 3.25 and 1 at 3.40 Å), 4 Sn (2 at 2.99 and 2 at 3.49 Å) and 2 Y at 3.29 Å. Sn5 has 5 Sn (1 at 2.92, 2 at 2.97 and 2 at 3.66 Å) and 2 Y at 3.23 Å. Sn6 has 3 Mg (1 at 2.88 and 2 at 2.95 Å), 3 Sn (1 at 2.92 and 2 at 2.97 Å) and 1 Y at 3.31 Å. The shortest Y–Mg distance is 3.91 Å.", "The other values and the later notes are of the crystal, and not of that form.", "No moments survive from a start with parallel spins."]}, "run_times": {"relaxation_and_ground_state": ["The learned potential PET-MAD, first guess at the structure, which DFT may not use (20 atoms): 19 s on 4 vCPUs (Intel Xeon).", "r²SCAN single point, 2 runs (20 atoms, 20 k-points, spin-polarised): 33 to 39 s each on 4 vCPUs (Intel Xeon).", "r²SCAN single point, 6 runs (20 atoms): from 8 s (72 k-points, light settings) to 22 s (180 k-points) on 16 vCPUs, summing to 88 s.", "r²SCAN relaxation, 4 runs (20 atoms): from 14 s (36 k-points, 6 steps) to 72 s (84 k-points, 15 steps) on 16 vCPUs (Intel Xeon), summing to 2.7 min.", "r²SCAN single point with band energies (20 atoms, 100 k-points, bands at 157 k-points): 16 s on 16 vCPUs (AMD EPYC).", "r²SCAN single point with density of states (20 atoms, 48 k-points, 384-point k-mesh for the density of states): 34 s on 16 vCPUs (Intel Xeon).", "r²SCAN+SOC single point with density of states (20 atoms, 48 k-points, 384-point k-mesh for the density of states): 2.2 min on 16 vCPUs (Intel Xeon).", "Together these used 2.0 vCPU-hours."]}}